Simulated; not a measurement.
{"formula": "Sc6TeSe5", "space_group": "C2/m", "property": "optical response and colour of a metal", "method": {"name": "r²SCAN", "program": "dft", "known_error": "In our tests on 21 metals, its reflectance near 633 nm missed the measured one by 4 percentage points in the median, but by 19 to 28 in copper, TiN and AuAl₂, and in an earlier test by 38 in VN."}, "notes": ["The spectrum is that of independent particles, without local fields or spin–orbit coupling. The free electrons' damping isn't calculated, but taken as 0.1 eV. The transitions between bands are smeared by 0.1 eV, and their lifetimes, which would smooth peaks and dips, are left out.", "A reflectance is a flat surface's at normal incidence, and the colour is that of its mirror reflection in daylight. They and ε are means over polarisations. The film is free-standing and has that mean ε, and the sunlight is AM1.5G. The sphere is far smaller than the wavelength, and a value for a range is a mean over photon energy. The dip is the lowest clear local minimum from 390 to 750 nm, and its place is only rough.", "The lowest plasmon is taken as the first energy at which ε₁ rises through zero with an ε₂ under 2, or under 5 if that zero is sharp. The strongest peak of energy loss can lie far higher."], "values": {"unscreened_plasma_energy_of_free_electrons_eV": 3.52, "least_unscreened_plasma_energy_over_polarisations_eV": 2.72, "polarisation_of_plasmon_and_onset": "in the direction in which the crystal conducts best", "lowest_plasmon_eV": 2.37, "interband_onset_eV": null, "width_of_clear_window_above_plasmon_eV": 0.0, "reflectance_percent": {"450 nm": 10, "550 nm": 35, "633 nm": 56, "650 nm": 58}, "permittivity_at_633_nm": {"ε1": -3.8, "ε2": 4.0}, "dip_in_reflectance": {"wavelength_nm": 470, "reflectance_percent": 8}, "interband_ε2": {"0.5 eV": 31, "0.75 eV": 27, "1 eV": 26, "1.25 eV": 11, "1.5 eV": 7.1, "2 eV": 3.5, "3 eV": 2.5, "5 eV": 8.1}, "plasmonic_quality_−ε1/ε2_at_633_nm": 0.97, "colour_CIELAB": {"L*": 66, "a*": 16, "b*": 45, "C*": 48}, "sunlight_absorbed_by_an_opaque_piece_percent": 45, "daylight_through_a_10_nm_film_percent": 75, "width_of_hyperbolic_range_eV": 0.0, "absorption_of_a_small_sphere_in_water_um2_per_um3": {"400 to 700 nm": 31, "700 to 1350 nm": 11}, "mean_interband_ε2_from_800_to_2500_nm": 20}, "structure": {"cell": {"a": 6.782, "b": 11.763, "c": 6.777, "beta": 109.58}, "sites": [["Sc", "4i", 0.2629, 0, 0.7359], ["Sc", "8j", 0.2328, 0.3257, 0.7257], ["Te", "2a", 0, 0, 0], ["Se", "2d", 0, 0.5, 0.5], ["Se", "4g", 0, 0.3313, 0], ["Se", "4h", 0, 0.1589, 0.5]], "relaxed_in": "r²SCAN", "starting_structure": "a calculated one from the Alexandria database"}, "ground_state": {"method": "r²SCAN", "program": "dft", "energy_above_hull_meV_per_atom": 56, "magnetic_order": "none"}, "notes_on_the_results": {"notes": ["The free electrons' plasma energy is 3.52 eV (3.9 at 3° from a, 3.9 along b and 2.7 nearly perpendicular to the ab plane). The plasmon is given for light polarised in the direction in which the crystal conducts best. With the transitions between bands, the lowest plasmon lies at 2.37 eV, where that polarisation's ε₁ rises through zero and ε₂, with the free electrons' part, is 1.8.", "Up to 8 eV, the mean ε₂ of the transitions between bands has a local peak of 8.2 at 5.2 eV. For light polarised in the direction in which the crystal conducts best, the ε₂ of the transitions between bands is already over 1 at 0.3 eV, the lowest energy that is looked at, so no onset is given. It is over 1 at the plasmon, so no clear window, in which it would stay under 1, opens there.", "Between 0.5 and 5 eV, a small sphere of it in water absorbs with its most prominent peak at 2.09 eV, where its cross-section for each volume is 64 μm² per μm³ and ε is −2.4 + 2.8i for the polarisation that absorbs most. The sphere's plasmon needs ε₁ near −3.5 and a small ε₂.", "From 0.52 eV to 0.89 eV, ε₁ is negative for one polarisation and positive for another, and that is the widest of several such stretches. But to count as hyperbolic it has to be larger in size than ε₂ in both, and no such range is 0.05 eV wide. Within that stretch it comes nearest at 0.68 eV, where ε is −53 + 22i along b and 25 + 33i perpendicular to the ab plane."]}, "run_times": {"this_property": ["r²SCAN single point with independent-particle optics (12 atoms, 294 k-points, 103 empty bands): 51 min on 16 vCPUs (AMD EPYC)."]}}